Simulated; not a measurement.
{"title": "PH₃(g) → PH₂* + H*, at the two atoms of one dimer (bare Si and bare Si) on Si(001)-2×1, with one Sn atom in the nearest like top site that isn't bonded to the site", "sort": "dissociative adsorption", "process": "epitaxy on Si from the vapour, or its doping, pretreatment or contamination", "equation": "PH₃(g) → PH₂* + H*", "surface": "Si(001)-2×1, with one Sn atom in the nearest like top site that isn't bonded to the site: rows of dimers, eight to a cell. It is clean. The site is the two atoms of one dimer (Si and Si), which are bare. In the equation, * marks a group on the surface.", "molecules": ["phosphine"], "series": [{"series": "dissociative adsorption, as a guest atom changes (reaction: PH₃(g) → PH₂* + H*; crystal: Si; face: (001)-2×1; cover of the other sites: none; at the two atoms of one dimer (bare Si and bare Si))", "what_changes": "a guest atom", "here": "with one Sn atom in the nearest like top site that isn't bonded to the site"}, {"series": "dissociative adsorption, as the reaction changes (crystal: Si; face: (001)-2×1; cover of the other sites: none; a guest atom: with one Sn atom in the nearest like top site that isn't bonded to the site; at the two atoms of one dimer (bare Si and bare Si))", "what_changes": "the reaction", "here": "PH₃(g) → PH₂* + H*"}], "method": {"slab": "The slab has 7 atomic layers, and was built at the bulk's r²SCAN+rVV10 lattice constants. Its lowest two layers are held, as is the underside's ending of H. The top's reconstruction and cover were chosen, and weren't tested against others. For this record DFT relaxed all but the 64 held atoms of the slab's 144 (SnSi₁₁₁H₃₂), in a periodic cell of 15.37 by 15.37 Å at 90° (2.36 nm²) that is 25 Å high.", "dft": "Plane-wave PAW DFT in our DFT code, with a cutoff of 510 eV (around which the plane waves fade out), the single k-point (0.25, 0.25), Gaussian smearing of 0.02 eV and a dipole correction. Each gas is one molecule in a box, at the same cutoff. Structures were converged on r²SCAN+rVV10's own forces, to 0.03 eV/Å unless a doubt says otherwise, by our optimiser, in which a learned potential only chooses the next point. Each energy is then a single point with a search for lower electronic states, magnetic ones included. The values in HSE06-D3(BJ), rev-vdW-DF2 and RPBE are such single points on r²SCAN+rVV10's structures, and not those methods' own minima or saddles. RPBE has no dispersion term, so can put a state that dispersion binds, as it does a large adsorbed molecule, far too high.", "search": "Paths were searched with the potential PET-MAD (PET-MAD-S 1.6, learned from r²SCAN without spin), with D3(BJ) added. From 2 choices of reacting atoms it relaxed 213 poses with the bonds half made, tried to climb from 23 of them to saddles, and drove the bonds from 20 other starts, and found 35 paths, repeats included. Some of those tries were on this slab with its other bare atoms of group IV capped by H, since the potential can let them catch the fragments. A saddle from there was only a first guess on the bare slab. 3 of the lowest paths were then tried in DFT. The record gives one that runs downhill from the gas if there is one, and otherwise the lowest, preferring those without side reactions. Each saddle has a negative curvature in DFT, and was followed down on both sides. A lower path, or another reaction altogether, may exist. Any barrier between the gas and the path's start wasn't searched for in DFT.", "zero_point_terms": "They are harmonic, from the vibrations of 10 atoms at and around the reacting bonds, with all the others held. Each is for r²SCAN+rVV10's own states, and needn't suit a method whose value is between others. ", "warnings": "The optimiser's points go through the program's interface for dynamics, which can warn of a trajectory's energy whenever the search jumps to an unrelated structure. A real change of electronic state at a given structure shows against its single point, and is then listed as a doubt."}, "known_errors": ["This sort of step missed our check against measurements. Against 3 measured activation energies of hydrides' and HCl's sticking on Si(001) and Ge(001), with zero-point terms added and the lowest of our mechanisms for each, r²SCAN+rVV10 was off by 0.33 eV on average (98% of their mean size), and too low in each. On the same structures the error was 0.26 eV (77%) in HSE06-D3(BJ), 0.21 eV (62%) in rev-vdW-DF2, 0.19 eV (57%) in RPBE. An apparent activation energy of sticking is only a rough measure of the saddle's energy from the gas.", "In 94 random steps of this kind, a second search with two to four times the tries found a path more than 0.1 eV lower, or one with no barrier, in 6, where barriers averaged 1.0 eV. Six slower ones hadn't ended, and neither search can find a mechanism that wasn't among its routes.", "On our structures, mostly of non-metals, VASP's single points repeated 133 of r²SCAN+rVV10's barriers to 0.008 eV on average (1% of their mean size), and 159 reaction energies to 0.012 eV (1%). A finer k-mesh moved such values by under 0.01 eV on average (under 1%), and by 0.17 eV at most.", "Energies are electronic ones, extrapolated to no smearing, with no zero-point, thermal or entropy terms and no spin–orbit coupling. They hold for this slab and coverage, and the slab's size wasn't varied for this case."], "doubts": ["Some of these results are doubtful; see the notes after them."], "reacting_bonds": {"site_and_mechanism": "PH₂ goes to a surface Si atom and H to the other", "bonds_to_form": ["P145–Si11", "H146–Si12"], "bonds_to_break": ["P145–H146"]}, "outcome": "One saddle was found on the path.", "values": [{"quantity": "barrier", "definition": "The energy of the saddle less that of the adsorbed complex. The path itself starts 0.19 eV above the latter, and no barrier between those two was calculated.", "eV": {"r²SCAN+rVV10": 0.89, "HSE06-D3(BJ)": 0.95, "rev-vdW-DF2": 0.85, "RPBE": 0.83}, "agreement": "The slab's 3 methods with dispersion span 0.10 eV, or 11% of r²SCAN+rVV10's value.", "zero_point_term_to_add_eV": {"r²SCAN+rVV10": -0.09}}, {"quantity": "saddle's energy from the gas", "definition": "The energy of the saddle less that of the reactants apart. It's negative where the saddle lies below the gas's level.", "eV": {"r²SCAN+rVV10": -0.53, "HSE06-D3(BJ)": -0.59, "rev-vdW-DF2": -0.39, "RPBE": 0.03}, "agreement": "The slab's 3 methods with dispersion agree on the sign, and span 0.20 eV, or 38% of r²SCAN+rVV10's value.", "zero_point_term_to_add_eV": {"r²SCAN+rVV10": 0.0}}, {"quantity": "reverse barrier", "definition": "The energy of the saddle less that of the path's end.", "eV": {"r²SCAN+rVV10": 1.79, "HSE06-D3(BJ)": 1.79, "rev-vdW-DF2": 1.7, "RPBE": 1.71}, "agreement": "The slab's 3 methods with dispersion span 0.09 eV, or 5% of r²SCAN+rVV10's value.", "zero_point_term_to_add_eV": {"r²SCAN+rVV10": -0.06}}, {"quantity": "adsorption energy", "definition": "The energy of the adsorbed complex less that of the reactants apart. It's negative where the gas binds, before it reacts. Only places near the reacting sites were searched.", "eV": {"r²SCAN+rVV10": -1.43, "HSE06-D3(BJ)": -1.54, "rev-vdW-DF2": -1.24, "RPBE": -0.8}, "agreement": "The slab's 3 methods with dispersion agree on the sign, and span 0.30 eV, or 21% of r²SCAN+rVV10's value. RPBE, without dispersion, has the same sign as r²SCAN+rVV10.", "zero_point_term_to_add_eV": {"r²SCAN+rVV10": 0.09}}, {"quantity": "reaction energy", "definition": "The energy of the path's end less that of the reactants apart. It's negative where the step releases energy. The product is the minimum in which this path ends, and may not be the lowest.", "eV": {"r²SCAN+rVV10": -2.33, "HSE06-D3(BJ)": -2.38, "rev-vdW-DF2": -2.09, "RPBE": -1.68}, "agreement": "The slab's 3 methods with dispersion agree on the sign, and span 0.29 eV, or 12% of r²SCAN+rVV10's value. RPBE, without dispersion, has the same sign as r²SCAN+rVV10.", "zero_point_term_to_add_eV": {"r²SCAN+rVV10": 0.06}}], "rate_constants": {"about": "log₁₀ of rates in s⁻¹ over one saddle at one site, by harmonic transition-state theory. Each takes its method's energies, and r²SCAN+rVV10's quantum vibrations of the atoms that the zero-point terms cover, with those under 50 cm⁻¹ raised to that. The spread is that of the methods with dispersion. It isn't the whole error, since tunnelling, other paths, anharmonic motion and the other atoms' entropy are left out. None is given where a barrier is too low for the theory, or from a molecule that the method binds by under 3kT. They haven't been checked against measurements, and aren't rates of growth or etching.", "tables": [{"of": "From the gas over the saddle. It's for a free site and an ideal gas at 1 Torr, and holds while adsorbed molecules mostly desorb again. None is given where they would mostly fill the site.", "rates": [{"celsius": 400, "log10_per_second": {"r²SCAN+rVV10": null, "HSE06-D3(BJ)": null, "rev-vdW-DF2": 4.8, "RPBE": 1.7}}, {"celsius": 600, "log10_per_second": {"r²SCAN+rVV10": null, "HSE06-D3(BJ)": null, "rev-vdW-DF2": 4.3, "RPBE": 1.8}}, {"celsius": 800, "log10_per_second": {"r²SCAN+rVV10": 4.6, "HSE06-D3(BJ)": null, "rev-vdW-DF2": 4.0, "RPBE": 2.0}}, {"celsius": 1000, "log10_per_second": {"r²SCAN+rVV10": 4.4, "HSE06-D3(BJ)": 4.6, "rev-vdW-DF2": 3.8, "RPBE": 2.1}, "spread_in_decades": 0.8}]}, {"of": "From the adsorbed complex over the saddle. The molecule can desorb instead, so this doesn't rank gases by how readily they react. ", "rates": [{"celsius": 400, "log10_per_second": {"r²SCAN+rVV10": 6.4, "HSE06-D3(BJ)": 6.0, "rev-vdW-DF2": 6.7, "RPBE": 6.9}, "spread_in_decades": 0.7}, {"celsius": 600, "log10_per_second": {"r²SCAN+rVV10": 7.8, "HSE06-D3(BJ)": 7.5, "rev-vdW-DF2": 8.1, "RPBE": 8.2}, "spread_in_decades": 0.6}, {"celsius": 800, "log10_per_second": {"r²SCAN+rVV10": 8.7, "HSE06-D3(BJ)": 8.5, "rev-vdW-DF2": 8.9, "RPBE": 9.0}, "spread_in_decades": 0.4}, {"celsius": 1000, "log10_per_second": {"r²SCAN+rVV10": 9.3, "HSE06-D3(BJ)": 9.1, "rev-vdW-DF2": 9.5, "RPBE": 9.6}, "spread_in_decades": 0.4}]}, {"of": "Backwards from the path's end over the saddle.", "rates": [{"celsius": 400, "log10_per_second": {"r²SCAN+rVV10": -0.3, "HSE06-D3(BJ)": -0.3, "rev-vdW-DF2": 0.4, "RPBE": 0.3}, "spread_in_decades": 0.7}, {"celsius": 600, "log10_per_second": {"r²SCAN+rVV10": 2.7, "HSE06-D3(BJ)": 2.7, "rev-vdW-DF2": 3.2, "RPBE": 3.2}, "spread_in_decades": 0.5}, {"celsius": 800, "log10_per_second": {"r²SCAN+rVV10": 4.6, "HSE06-D3(BJ)": 4.6, "rev-vdW-DF2": 5.0, "RPBE": 5.0}, "spread_in_decades": 0.4}, {"celsius": 1000, "log10_per_second": {"r²SCAN+rVV10": 5.9, "HSE06-D3(BJ)": 5.9, "rev-vdW-DF2": 6.3, "RPBE": 6.2}, "spread_in_decades": 0.4}]}]}, "notes": ["HSE06-D3(BJ)'s values are less sure, since the program warned of the surface before the step, the saddle, the path's end and the adsorbed complex (dispersion reference change)."], "states": {"about": "All of these are r²SCAN+rVV10's, unless a key names another method. An atom's number is its place in the cell, and a bonded neighbour is any atom within about 1.3 times the sum of the covalent radii, which at a saddle can be a mere contact. Energies count from the surface before the step, with any arriving gas far away. An imaginary wavenumber is from DFT's curvature along a direction that the optimiser's model gave, so its size is a lower limit. Stiff vibrations are the harmonic ones above 1300 cm⁻¹, of the atoms around the reacting bonds alone. Bader's charges are left out where their basins were doubtful, and on a slab with covalent bonds between like atoms, where their signs can mislead. Löwdin's are on another scale, and are too positive by the electrons that their orbitals miss, as their mean shows. A slab's gap and edges are those of the whole thin slab at its k-points, surface states and underside included, so they aren't the material's own. Those points omit Γ, so they can overstate even the slab's gap, and serve only to compare states. Where a molecule has no bound empty level, its LUMO is a state of its box. The dipole is the whole cell's, and is positive where its positive end is on top.", "in_order": [{"state": "the surface before the step", "is": "a minimum", "bonded_neighbours_Å": {"Si11": "Si23 2.31, Si27 2.31, Si12 2.34", "Si12": "Si11 2.34, Si28 2.38, Si24 2.39"}, "loewdin_charges_e": {"Si11": 0.24, "Si12": -0.13, "mean of all atoms": 0.04}, "gap_eV": {"r²SCAN+rVV10": 0.61, "HSE06-D3(BJ)": 0.98}, "band_edges_from_the_vacuum_eV": {"r²SCAN+rVV10": {"highest_filled": -5.31, "lowest_empty": -4.7}, "HSE06-D3(BJ)": {"highest_filled": -5.47, "lowest_empty": -4.48}}, "dipole_e_Å": -0.27}, {"state": "the arriving gas", "is": "a molecule of PH₃", "lengths_Å": {"P145–H146": 1.42}, "stiff_vibrations_per_cm": [2395, 2403, 2405], "bonded_neighbours_Å": {"P145": "H146 1.42, H147 1.42, H148 1.42", "H146": "P145 1.42"}, "loewdin_charges_e": {"P145": 0.06, "H146": 0.04, "mean of all atoms": 0.05}, "homo_lumo_gap_eV": {"r²SCAN+rVV10": 6.77, "HSE06-D3(BJ)": 6.92}}, {"state": "the adsorbed complex", "is": "a minimum off the path, the lowest that was found with the gas whole, which may lie at another site", "energy_eV": -1.43, "lengths_Å": {"P145–H146": 1.41, "P145–Si8": 2.28, "H148–Si5": 2.74}, "stiff_vibrations_per_cm": [2243, 2453, 2467], "bonded_neighbours_Å": {"Si5": "Si6 2.35, Si21 2.39, Si17 2.39", "Si8": "P145 2.28, Si20 2.35, Si24 2.35, Sn7 2.73", "P145": "H147 1.41, H146 1.41, H148 1.42, Si8 2.28", "H146": "P145 1.41", "H148": "P145 1.42"}, "loewdin_charges_e": {"Si5": -0.2, "Si8": 0.03, "P145": 0.47, "H146": 0.08, "H148": 0.06, "mean of all atoms": 0.04}, "gap_eV": {"r²SCAN+rVV10": 0.63, "HSE06-D3(BJ)": 1.01}, "dipole_e_Å": 0.21, "other_bonds_since_the_reactants": "Si8–P145 formed"}, {"state": "the path's start", "is": "a minimum", "energy_eV": -1.23, "lengths_Å": {"P145–Si11": 2.29, "H146–Si12": 4.06, "P145–H146": 1.41}}, {"state": "the saddle", "is": "a saddle", "energy_eV": -0.53, "lengths_Å": {"P145–Si11": 2.28, "H146–Si12": 2.05, "P145–H146": 1.57}, "angles_deg": {"H146–P145–Si11": 87, "P145–H146–Si12": 115}, "imaginary_wavenumber_per_cm": 920, "stiff_vibrations_per_cm": [1495, 2298, 2436], "bonded_neighbours_Å": {"Si11": "P145 2.28, Si23 2.33, Si27 2.33, Si12 2.42", "Si12": "Si28 2.38, Si24 2.38, Si11 2.42", "P145": "H148 1.41, H147 1.43, H146 1.57, Si11 2.28", "H146": "P145 1.57"}, "loewdin_charges_e": {"Si11": 0.1, "Si12": -0.13, "P145": 0.28, "H146": 0.06, "mean of all atoms": 0.04}, "gap_eV": {"r²SCAN+rVV10": 0.63, "HSE06-D3(BJ)": 1.01}, "dipole_e_Å": 0.1}, {"state": "the path's end", "is": "a minimum", "energy_eV": -2.33, "lengths_Å": {"P145–Si11": 2.27, "H146–Si12": 1.49, "P145–H146": 3.77}, "stiff_vibrations_per_cm": [2162, 2340, 2356], "bonded_neighbours_Å": {"Si11": "P145 2.27, Si23 2.35, Si27 2.35, Si12 2.41", "Si12": "H146 1.49, Si28 2.36, Si24 2.37, Si11 2.41", "P145": "H148 1.42, H147 1.43, Si11 2.27", "H146": "Si12 1.49"}, "loewdin_charges_e": {"Si11": 0.14, "Si12": 0.17, "P145": -0.01, "H146": -0.04, "mean of all atoms": 0.04}, "gap_eV": {"r²SCAN+rVV10": 0.65, "HSE06-D3(BJ)": 1.03}, "dipole_e_Å": -0.24}]}, "structures": {"about": "Positions in Å of the reacting groups and the atoms that hold them, with the vacuum along +z. The slab is periodic in its plane, so two bonded atoms may be printed a cell apart. The minima and saddles are r²SCAN+rVV10's.", "the path's start": "Si11 8.54 7.71 14.74; Si12 10.91 7.69 15.31; Si23 7.78 5.71 13.79; Si24 11.44 5.89 13.82; Si27 7.81 9.71 13.75; Si28 11.41 9.49 13.81; P145 7.48 7.79 16.78; H146 7.75 6.75 17.69; H147 6.07 7.78 16.71; H148 7.74 8.94 17.54", "the saddle": "Si11 8.42 7.70 14.78; Si12 10.81 7.68 15.14; Si23 7.76 5.69 13.80; Si24 11.45 5.83 13.78; Si27 7.80 9.72 13.78; Si28 11.44 9.54 13.79; P145 8.43 7.63 17.06; H146 9.97 7.31 16.97; H147 7.31 7.21 17.84; H148 8.54 8.97 17.46", "the path's end": "Si11 8.33 7.71 14.97; Si12 10.73 7.68 14.99; Si23 7.77 5.74 13.81; Si24 11.44 5.79 13.75; Si27 7.80 9.67 13.78; Si28 11.42 9.57 13.75; P145 7.60 7.58 17.11; H146 11.29 7.69 16.37; H147 6.23 7.70 16.75; H148 7.75 8.97 17.36"}, "notes_on_the_results": {"doubts": ["In the adsorbed complex the molecule is bonded to Si8, outside the named site. So a value that counts from or to that complex isn't this site's own."]}, "run_times": ["relaxations with the learned potential PET-MAD and D3(BJ) (144 atoms): 76 s on 8 vCPUs (AMD EPYC).", "r²SCAN+rVV10 relaxation in our DFT code, with the learned potential PET-MAD choosing the steps, 5 runs (144 to 148 atoms): 83 to 175 s each on 16 vCPUs (AMD EPYC, Intel Xeon).", "r²SCAN+rVV10 single point in our DFT code, with a search for lower electronic states, 8 runs (144 to 148 atoms): 152 to 320 s each on 16 vCPUs (AMD EPYC).", "search for the step's paths with the learned potential PET-MAD and D3(BJ), 2 runs (148 to 162 atoms): 4,449 to 4,798 s each on 16 vCPUs (AMD EPYC).", "r²SCAN+rVV10 relaxation of a molecule in our DFT code, with the learned potential PET-MAD choosing the steps, 2 runs (4 atoms): 12 to 22 s each on 8 vCPUs (AMD EPYC).", "r²SCAN+rVV10 single point of a molecule in our DFT code, with a search for lower electronic states (4 atoms): 16 s on 8 vCPUs (AMD EPYC).", "r²SCAN+rVV10 search for saddles and their ends in our DFT code, with the learned potential PET-MAD choosing the steps (148 atoms): 1,214 s on 16 vCPUs (AMD EPYC).", "rev-vdW-DF2 single point of a molecule in our DFT code, with a search for lower electronic states (4 atoms): 9 s on 8 vCPUs (AMD EPYC).", "RPBE single point of a molecule in our DFT code, with a search for lower electronic states (4 atoms): 6 s on 8 vCPUs (AMD EPYC).", "HSE06-D3(BJ) single point of a molecule in our DFT code, with a search for lower electronic states (4 atoms): 10 s on 8 vCPUs (AMD EPYC).", "rev-vdW-DF2 single point in our DFT code, with a search for lower electronic states (144 atoms): 95 s on 16 vCPUs (AMD EPYC).", "RPBE single point in our DFT code, with a search for lower electronic states (144 atoms): 77 s on 16 vCPUs (AMD EPYC).", "HSE06-D3(BJ) single point in our DFT code, with a search for lower electronic states (144 atoms): 29 s on one H200.", "rev-vdW-DF2 single points on 3 structures in our DFT code, with a search for lower electronic states (148 atoms): 264 s on 16 vCPUs (AMD EPYC).", "RPBE single points on 3 structures in our DFT code, with a search for lower electronic states (148 atoms): 238 s on 16 vCPUs (AMD EPYC).", "HSE06-D3(BJ) single points on 3 structures in our DFT code, with a search for lower electronic states (148 atoms): 73 s on one H200.", "r²SCAN+rVV10 force constants by finite differences in our DFT code, 4 runs (144 to 148 atoms): 475 to 936 s each on 16 vCPUs (AMD EPYC).", "r²SCAN+rVV10 force constants by finite differences in our DFT code (4 atoms): 36 s on 8 vCPUs (AMD EPYC)."]}